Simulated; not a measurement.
{"formula": "WMoS4", "space_group": "P-6m2", "property": "point defect", "of": {"defect": "Er on W's site"}, "method": {"name": "r²SCAN+rVV10 supercell at one k-point, searched from several starting structures in PBEsol, corrected for its size, and set against HSE06's band edges, with the 4f electrons of Er held in the core, as many as Er³⁺ has", "program": "VASP 6.6.1, with our DFT code for the band edges and the permittivity, and pydefect 0.10.1 for the correction", "known_error": "This sort of defect wasn't checked systematically, but donors' levels deeper than 0.1 eV were 0.4 eV from measured ones on average, and anion vacancies' 0.6 eV; any level at which the 4f shell of Er gains or loses an electron is missing, and so is any charge that needs one; formation energies were 0.5 eV off for Schottky and Frenkel pairs, nearly all in halides, and a like calculation of neutral oxygen vacancies was 0.8 eV off."}, "notes": ["Charges from +1 to −1 were calculated, in a supercell of 54 atoms whose images lie 9.5 Å apart. There, at one mean-value k-point, away from Γ, VASP relaxed nine defect structures with PBEsol, and then, with r²SCAN+rVV10, the best at each charge that the defect held. A relaxation stops, often at its first step in the second functional, once it is predicted to gain under 4 meV more in the first or 8 meV in the second, and that gain is counted. One that runs out of steps may have up to 50 meV left. The size correction (after Kumagai and Oba) uses a static permittivity of 5.6 to 14.1 by axis.", "The 4f electrons of Er are held in the core, so any band edge, level or trapping that they would bring is left out."], "caution": "The crystal's structure or ground state is in some doubt; see the notes after the results.", "structure": {"cell": {"a": 3.171, "c": 12.464}, "sites": [["W", "1a", 0, 0, 0], ["Mo", "1d", "1/3", "2/3", 0.5], ["S", "2g", 0, 0, 0.3751], ["S", "2h", "1/3", "2/3", 0.1253]], "relaxed_in": "r²SCAN+rVV10", "starting_structure": "a calculated one from the Alexandria database"}, "values": {"host_band_gap_eV": 1.37, "stable_charges": [0, -1], "further_charges_may_be_stable": true, "transition_levels": [{"charges": "0/-1", "above_valence_band_eV": 0.09, "below_conduction_band_eV": 1.28, "kind": "shallow acceptor"}], "formation_energy_with_fermi_level_at_valence_band_top_eV": {"0": 4.15, "-1": 4.24}, "formation_energy_with_fermi_level_in_mid_gap_eV": null, "growth_for_these_energies": {"favours_the_defect": "most", "chemical_potentials_from_elements_at_0_K_eV": {"Er": -6.0, "W": -2.67}, "in_equilibrium_with": ["solid MoS₂ from the Materials Project", "solid ErS₂ from the Materials Project"]}}, "ground_state": {"method": "r²SCAN+rVV10", "program": "our DFT code", "energy_above_hull_meV_per_atom": 0, "magnetic_order": "none"}, "notes_on_the_results": {"notes": ["Aligned by the mean electrostatic potential, HSE06's valence-band top lies 0.25 eV below r²SCAN+rVV10's, and its conduction-band bottom 0.09 eV above r²SCAN+rVV10's, whose gap is 1.02 eV with the supercell's settings. These values leave out spin–orbit coupling, which narrows the ground state's gap by 0.02 eV. Unless it is said below, a deep level stays put while those edges move, so its depth changes by that edge's shift.", "The level (0/−1) is shallow: no deeper state of its hole was found by a search that began in PBEsol, and a hydrogen-like model with a calculated band mass of 0.71 free-electron masses binds it by roughly 0.09 eV.", "At a charge of −1, it has 6 S at 2.56 Å, where W had 6 S at 2.41 Å.", "These numbers aren't settled, and are only for information. With the Fermi level at the valence-band top, the formation energy came out at 5.18 eV at a charge of +1. In mid-gap the formation energy came out at 3.56 eV.", "No charge more negative than −1 was calculated, though it may reach one, so a level may be missing, and the formation energy too high. This Er has three valence electrons fewer than the W that it replaces, so the defect could take electrons as far as a charge of −3, and may well have further acceptor levels. Only the nearest neighbours are listed, so longer bonds may be left out.", "The remaining notes are on the crystal's structure and ground state.", "The crystal's relaxation began in space group P3m1 with 6 atoms in the primitive cell, and ended within 0.03 Å of the higher symmetry of space group P-6m2.", "At its size, the gap in r²SCAN+rVV10 is typically 20 to 40% too narrow, by our tests, and can be under half the real one."]}, "run_times": {"this_property": ["Our DFT code, r²SCAN single point, 2 runs (6 atoms): 5 s (98 k-points) and 8 s (432 k-points) on 4 vCPUs (AMD EPYC).", "Our DFT code, r²SCAN single point with band energies, 3 runs (6 atoms, 225 k-points): from 5 s (bands at 17 k-points) to 13 s (bands at 179 k-points) on 4 vCPUs (AMD EPYC), summing to 24 s.", "Our DFT code, HSE06 single point with band energies (6 atoms, 225 k-points, bands at 1 k-point): 37 s on 16 vCPUs (AMD EPYC).", "Our DFT code, HSE06 single point (6 atoms, 225 k-points): 27 s on 16 vCPUs (AMD EPYC).", "Our DFT code, r²SCAN DFPT Γ-point phonons, permittivity and Born charges with their ground state (6 atoms, 225 k-points, 4,704-point non-uniform k-mesh for the field's response in a reduced basis): 7.6 min on 16 vCPUs (AMD EPYC).", "pydefect, finite-size charge corrections, 8 runs: 2 to 5 s each on 4 vCPUs (AMD EPYC), summing to 28 s.", "Its runs, timed or not, include those on the perfect crystal, and any on an element, but not those behind its hull of competing phases."]}}